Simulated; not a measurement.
{"material": "amorphous SiO₂/largely crystalline HfO₂ with an oxide layer of 75% P and 25% Pr", "family": "dipole layers between amorphous silica and largely crystalline hafnia", "design": {"dopant": "P", "codopant": "Pr", "share": 25}, "added_cations_1e14_per_cm2": {"P": 5.44, "Pr": 1.81}, "method": "Learned potentials made this structure. NEP89 quenched the two films, and PET-MAD relaxed them, and then, with every mass set to 25 u, melted the middle of the stack at 5000 K, held it at 3200 K for 4.5 ps, cooled it to 1400 K in 9 ps and then to 100 K, and relaxed it. r²SCAN in our DFT code at 500 eV (PAW, Γ point, dipole correction) then relaxed it for up to 12 steps, towards 0.12 eV/Å. Atoms tagged 0 stayed where the potentials put them, and those tagged 2 moved as one body. The undoped stacks' and crystalline oxides' values were calculated beforehand in our DFT code, with the same PAW files. A threshold shift is the vacuum step of a blank, which is the same stack with a layer of HfO₂, less this stack's. The learned potential is poor for open 4f shells, so it melted La in place of Pr, and only the DFT relaxation tells the two apart. There Pr is trivalent, with its 4f electrons held in the core, so their levels are left out of the gap. In trials with P alone, no chain of bonds joined the silica to the hafnia in 3 of 16 cells. The shift of such a cell is that of two separate faces with the oxide between them, and not of a bonded gate stack.", "check_against_measurements": "This method missed its check: for six elements, differences between mean shifts were 0.32 V off, where 0.25 was allowed and predicting no change gives 0.44. That supports a large change's direction, and not its size. The other quantities are unchecked. No measured shift was compared for P. No measured shift was compared for Pr.", "limits": "There is no silicon channel, gate metal or fixed charge, and the layer was put at the interface by hand. The potentials have no explicit long-range electrostatics. PET-MAD's energies favour large dipoles more than r²SCAN's do, so it probably exaggerates differences between layers. The slab's free faces can set its gap. The melt's height is fixed by an assumed volume for each oxide, which the added thickness mostly repeats.", "note": "This is one small glass. Its step scatters from glass to glass by 0.6 to 1.2 V, depending on the layer, so only the mean of many is a prediction. A state's shares are as our DFT code divides it among the atoms, and another division would give other shares.", "caution": "Some of these results are doubtful; see the notes after them.", "zero_of_the_shifts": "The blank only adds HfO₂ to HfO₂, which should shift nothing, yet its vacuum step lies 0.26 ± 0.05 V from that of the stack with no layer, for an unknown cause. So the zero of these shifts is unsure by about that much, and those from the blank were mostly more negative than the measured ones.", "threshold_shift_of_all_cells_V": {"mean": -0.481, "standard_error": 0.098, "cells": 127, "mean_from_the_stack_with_no_layer": -0.208}, "r2SCAN": {"vacuum_step_hafnia_less_silica_eV": -2.021, "slab_gap_eV": 3.833, "highest_filled_state_shares": {"O": 0.94, "Si": 0.04, "Hf": 0.0, "Pr": 0.02, "P": 0.0}, "lowest_empty_state_shares": {"O": 0.4, "Si": 0.0, "Hf": 0.6, "Pr": 0.0, "P": 0.0}, "threshold_shift_V": 0.398, "largest_force_left_eV_per_angstrom": 0.068, "dopants": {"P": {"effective_coordination_number": 3.93, "oxygen_bond_angstrom": 1.538, "share_of_its_oxygens_on_Si": 0.22, "share_of_its_oxygens_on_Hf": 0.52}, "Pr": {"effective_coordination_number": 5.17, "oxygen_bond_angstrom": 2.4, "share_of_its_oxygens_on_Si": 0.23, "share_of_its_oxygens_on_Hf": 0.38}}, "Si_O_Si_bridges": 44, "oxygens_on_one_Si": 8, "O_O_bonds": 0}, "structure_from_the_learned_potentials": {"cell_angstrom": [10.5, 10.5, 30.0], "elements": "O Si O Si O O O Si Si Si Si O O O O O O O Si O O O O O O O O Si Si O O O Si Si Si Si O O O O O Si O Si Si O O Si O O O Si Si Si O O Si O O O O O O O O O O Si Si O O Si O O O O Hf O Hf O Hf O O O O O O O Hf O O O O Hf O Hf Hf Hf Hf Hf O O O O O O O O Hf Hf O O O O O O O O Hf Hf O O Hf O Hf O O Hf O Hf O Hf O O Hf O Hf O Hf Hf O Hf O O O O Pr O O P P O P O P O O P O O O P O O O O Pr O O O", "tags": "11100011011101111000110011011101001011001111000111100000000100000100000112211211111112122112122122112222121111211122211212222222211211212212112211111111111111111111111111", "positions_angstrom": [[5.856, 8.965, 14.233], [4.912, 4.706, 12.319], [6.195, 2.831, 9.216], [8.991, 2.382, 6.329], [5.299, 9.043, 7.228], [9.316, 6.219, 5.243], [3.32, 0.575, 15.848], [0.351, 4.631, 10.294], [4.609, 7.704, 7.811], [1.19, 6.976, 12.136], [5.958, 4.247, 9.923], [3.4, 1.47, 13.414], [9.418, 9.768, 7.59], [1.892, 10.037, 10.103], [7.091, 5.364, 9.69], [0.699, 8.529, 12.064], [4.484, 4.902, 9.533], [3.86, 3.095, 8.116], [1.38, 1.75, 6.688], [6.755, 5.609, 5.235], [1.024, 6.677, 13.782], [4.472, 7.672, 9.442], [10.026, 8.776, 5.242], [5.055, 3.831, 5.976], [4.996, 6.181, 11.678], [8.256, 1.458, 10.191], [8.08, 2.36, 7.683], [4.147, 7.387, 11.003], [0.528, 9.647, 10.883], [8.933, 2.297, 12.675], [10.437, 7.407, 7.441], [6.02, 3.882, 11.518], [5.292, 5.45, 5.909], [2.692, 6.386, 6.26], [2.618, 0.832, 9.439], [8.342, 5.941, 8.869], [4.558, 8.682, 11.894], [2.61, 7.0, 11.358], [0.071, 2.704, 6.601], [8.96, 0.892, 5.624], [1.852, 4.432, 9.65], [2.709, 2.485, 12.231], [10.348, 0.523, 11.337], [9.44, 1.901, 11.228], [9.948, 10.167, 6.092], [8.339, 5.241, 7.428], [8.464, 3.611, 5.41], [7.32, 1.7, 8.924], [10.222, 3.16, 10.504], [8.612, 9.895, 14.973], [1.26, 2.827, 12.733], [4.161, 2.634, 6.594], [5.199, 0.071, 7.743], [8.218, 5.172, 5.809], [0.951, 0.298, 6.09], [2.693, 2.35, 5.922], [10.4, 7.28, 5.81], [2.547, 5.174, 7.353], [3.906, 0.121, 8.721], [10.18, 8.75, 9.853], [8.208, 7.57, 8.71], [5.4, 6.366, 7.276], [3.919, 6.022, 5.226], [6.625, 0.3, 8.451], [1.715, 1.569, 8.251], [2.913, 1.824, 10.725], [4.995, 1.237, 6.617], [9.597, 8.398, 8.44], [3.162, 4.442, 8.681], [3.12, 7.67, 7.154], [1.366, 6.71, 5.408], [4.496, 8.664, 13.516], [4.412, 5.536, 18.823], [1.967, 9.755, 24.77], [1.968, 6.257, 24.774], [1.784, 4.737, 19.927], [3.699, 4.634, 20.599], [1.966, 2.754, 24.77], [6.67, 9.905, 19.022], [0.188, 6.292, 21.147], [4.417, 1.062, 20.575], [3.644, 8.364, 16.506], [2.844, 10.442, 20.597], [5.548, 6.24, 21.021], [0.612, 2.153, 16.767], [4.372, 4.507, 22.761], [4.699, 0.184, 18.62], [9.622, 4.513, 22.76], [3.118, 8.006, 24.346], [1.631, 6.227, 17.659], [3.008, 6.567, 21.1], [9.626, 8.005, 22.761], [3.312, 2.658, 20.326], [3.114, 1.005, 24.343], [6.893, 1.008, 22.957], [9.953, 6.169, 17.439], [0.532, 9.755, 23.241], [5.783, 6.257, 23.245], [9.339, 8.009, 20.678], [4.466, 7.918, 20.608], [9.619, 1.012, 22.758], [1.647, 4.507, 22.956], [9.658, 9.759, 24.709], [9.656, 2.76, 24.71], [3.072, 8.099, 19.005], [9.66, 6.257, 24.716], [10.291, 5.134, 15.441], [10.15, 1.486, 19.061], [3.54, 6.57, 17.301], [10.093, 4.313, 20.561], [6.897, 4.508, 22.955], [7.94, 6.525, 17.494], [0.29, 9.634, 21.095], [8.157, 6.41, 20.362], [4.368, 1.006, 22.76], [7.219, 6.256, 24.774], [4.409, 9.758, 24.718], [8.356, 1.708, 16.012], [1.061, 0.826, 20.474], [8.364, 1.007, 24.342], [5.86, 7.991, 18.966], [4.409, 6.254, 24.714], [8.368, 8.006, 24.345], [1.652, 8.006, 22.954], [3.115, 4.504, 24.344], [7.216, 2.759, 24.772], [6.899, 8.005, 22.956], [5.779, 2.758, 23.244], [7.218, 9.756, 24.771], [3.249, 9.929, 17.542], [9.822, 4.657, 18.664], [5.78, 9.756, 23.245], [0.568, 2.682, 21.173], [5.529, 9.73, 21.009], [0.529, 2.757, 23.241], [9.829, 10.461, 17.08], [8.366, 4.507, 24.344], [1.643, 1.006, 22.954], [1.58, 6.725, 19.671], [0.531, 6.258, 23.245], [5.784, 2.887, 21.084], [6.725, 6.073, 19.103], [4.374, 8.012, 22.763], [4.406, 2.756, 24.713], [3.172, 9.555, 13.889], [1.243, 0.584, 14.435], [10.262, 2.603, 14.427], [3.546, 3.886, 12.281], [6.802, 1.47, 19.469], [8.475, 0.242, 16.204], [0.239, 1.084, 17.713], [1.478, 0.239, 18.26], [10.218, 6.462, 14.62], [3.334, 5.372, 15.592], [6.985, 2.888, 20.046], [5.478, 6.418, 15.943], [9.783, 5.496, 9.438], [2.725, 0.456, 14.414], [10.13, 7.508, 15.773], [8.192, 9.427, 20.051], [7.392, 10.033, 17.11], [4.527, 5.943, 14.839], [5.267, 4.93, 13.929], [8.942, 6.582, 13.812], [6.661, 3.994, 19.039], [0.481, 5.636, 11.581], [7.499, 7.875, 15.311], [8.32, 3.158, 20.692], [10.332, 7.593, 18.93], [4.019, 7.104, 13.948]]}, "structure_after_r2SCAN": {"cell_angstrom": [10.5, 10.5, 30.0], "elements": "O Si O Si O O O Si Si Si Si O O O O O O O Si O O O O O O O O Si Si O O O Si Si Si Si O O O O O Si O Si Si O O Si O O O Si Si Si O O Si O O O O O O O O O O Si Si O O Si O O O O Hf O Hf O Hf O O O O O O O Hf O O O O Hf O Hf Hf Hf Hf Hf O O O O O O O O Hf Hf O O O O O O O O Hf Hf O O Hf O Hf O O Hf O Hf O Hf O O Hf O Hf O Hf Hf O Hf O O O O Pr O O P P O P O P O O P O O O P O O O O Pr O O O", "tags": "11100011011101111000110011011101001011001111000111100000000100000100000112211211111112122112122122112222121111211122211212222222211211212212112211111111111111111111111111", "positions_angstrom": [[6.162, 9.154, 14.021], [4.996, 4.849, 12.304], [6.181, 2.83, 9.218], [8.991, 2.382, 6.329], [5.299, 9.043, 7.228], [9.316, 6.219, 5.243], [3.651, 0.959, 15.806], [0.359, 4.649, 10.292], [4.609, 7.704, 7.811], [1.28, 7.03, 12.065], [5.957, 4.252, 9.908], [3.615, 1.691, 13.333], [9.418, 9.768, 7.59], [1.914, 10.14, 10.167], [7.088, 5.367, 9.673], [0.741, 8.567, 12.045], [4.48, 4.911, 9.54], [3.86, 3.095, 8.116], [1.38, 1.75, 6.688], [6.755, 5.609, 5.235], [1.272, 6.731, 13.712], [4.526, 7.72, 9.428], [10.026, 8.776, 5.242], [5.055, 3.831, 5.976], [5.102, 6.323, 11.668], [8.224, 1.521, 10.237], [8.08, 2.36, 7.683], [4.218, 7.499, 10.989], [0.535, 9.694, 10.874], [9.044, 2.389, 12.726], [10.437, 7.407, 7.441], [6.055, 3.952, 11.517], [5.292, 5.45, 5.909], [2.692, 6.386, 6.26], [2.655, 0.886, 9.436], [8.342, 5.941, 8.869], [4.588, 8.832, 11.837], [2.687, 7.068, 11.287], [0.071, 2.704, 6.601], [8.96, 0.892, 5.624], [1.85, 4.432, 9.643], [2.854, 2.628, 12.139], [10.299, 0.534, 11.333], [9.442, 1.945, 11.257], [9.948, 10.167, 6.092], [8.339, 5.241, 7.428], [8.464, 3.611, 5.41], [7.319, 1.705, 8.932], [10.215, 3.185, 10.489], [9.016, 10.234, 14.943], [1.382, 2.921, 12.589], [4.161, 2.634, 6.594], [5.199, 0.071, 7.743], [8.218, 5.172, 5.809], [0.951, 0.298, 6.09], [2.693, 2.35, 5.922], [10.4, 7.28, 5.81], [2.547, 5.174, 7.353], [3.906, 0.121, 8.721], [10.241, 8.76, 9.827], [8.208, 7.57, 8.71], [5.4, 6.366, 7.276], [3.919, 6.022, 5.226], [6.625, 0.3, 8.451], [1.715, 1.569, 8.251], [3.055, 1.925, 10.661], [4.995, 1.237, 6.617], [9.597, 8.398, 8.44], [3.162, 4.442, 8.681], [3.12, 7.67, 7.154], [1.366, 6.71, 5.408], [4.726, 8.885, 13.453], [4.984, 6.193, 18.813], [2.575, 10.343, 24.763], [2.576, 6.845, 24.767], [2.354, 5.408, 19.903], [4.279, 5.332, 20.612], [2.573, 3.342, 24.763], [7.218, 10.496, 19.033], [0.749, 6.909, 21.147], [4.963, 1.708, 20.539], [4.356, 8.893, 16.587], [3.31, 11.227, 20.495], [6.077, 6.806, 21.032], [1.002, 2.57, 16.65], [4.98, 5.095, 22.754], [5.249, 0.793, 18.604], [10.23, 5.101, 22.752], [3.726, 8.594, 24.339], [2.134, 6.923, 17.656], [3.544, 7.233, 21.104], [10.233, 8.593, 22.754], [4.042, 3.396, 20.289], [3.722, 1.593, 24.336], [7.501, 1.596, 22.95], [10.446, 6.768, 17.446], [1.14, 10.343, 23.234], [6.391, 6.845, 23.238], [9.846, 8.592, 20.697], [5.037, 8.526, 20.606], [10.226, 1.6, 22.751], [2.255, 5.095, 22.949], [10.266, 10.347, 24.702], [10.264, 3.348, 24.703], [3.601, 8.782, 19.048], [10.268, 6.845, 24.709], [10.589, 5.442, 15.544], [10.581, 1.96, 18.962], [4.067, 7.086, 17.259], [10.719, 4.926, 20.54], [7.505, 5.096, 22.948], [8.415, 7.102, 17.468], [0.868, 10.14, 21.083], [8.682, 6.989, 20.385], [4.976, 1.594, 22.753], [7.827, 6.844, 24.766], [5.017, 10.346, 24.711], [8.747, 2.047, 15.971], [1.452, 1.378, 20.405], [8.972, 1.595, 24.335], [6.422, 8.579, 19.023], [5.017, 6.842, 24.707], [8.976, 8.594, 24.338], [2.26, 8.594, 22.947], [3.722, 5.092, 24.337], [7.824, 3.347, 24.764], [7.507, 8.593, 22.949], [6.387, 3.346, 23.237], [7.826, 10.344, 24.764], [3.795, 10.452, 17.587], [10.374, 5.262, 18.667], [6.388, 10.344, 23.238], [1.179, 3.26, 21.127], [6.049, 10.354, 21.001], [1.137, 3.345, 23.234], [10.271, 10.854, 17.037], [8.974, 5.095, 24.337], [2.251, 1.594, 22.947], [2.112, 7.405, 19.663], [1.139, 6.846, 23.238], [6.49, 3.362, 21.117], [7.274, 6.655, 19.1], [4.982, 8.6, 22.756], [5.014, 3.344, 24.706], [3.467, 9.807, 13.962], [1.515, 0.842, 14.472], [10.511, 2.875, 14.362], [3.602, 4.079, 12.248], [7.44, 2.063, 19.366], [8.902, 0.585, 16.168], [0.68, 1.511, 17.622], [1.936, 0.724, 18.196], [10.508, 6.686, 14.624], [3.705, 5.718, 15.729], [7.622, 3.443, 20.028], [5.896, 6.717, 15.791], [9.782, 5.521, 9.453], [2.999, 0.73, 14.412], [10.537, 7.861, 15.643], [8.717, 10.043, 20.115], [7.838, 10.39, 17.093], [4.828, 6.195, 14.817], [5.39, 5.089, 13.906], [9.199, 6.786, 13.867], [7.221, 4.587, 19.089], [0.537, 5.69, 11.555], [7.846, 8.242, 15.215], [8.972, 3.718, 20.637], [10.81, 8.194, 18.938], [4.252, 7.345, 13.961]]}, "notes_on_the_results": {"known_limit": "Where our DFT code holds a lanthanide's 4f shell in the core, it uses pslibrary's PAW files with an added f projector. That projector was set by agreement with VASP, so a repeat in VASP isn't wholly independent. "}, "run_times": ["melt and quench of 2 cells with the learned potential PET-MAD, 64 runs (170 atoms): 2,153 to 7,219 s each on 4 vCPUs (AMD EPYC, Intel Xeon).", "r²SCAN relaxation in our DFT code, 128 runs (170 atoms): 154 to 1,458 s each on 16 vCPUs (AMD EPYC, Intel Xeon).", "HSE06 single point in our DFT code, 4 runs (170 atoms): 589 to 889 s each on 16 vCPUs (AMD EPYC, Intel Xeon)."]}